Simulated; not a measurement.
{"material": "amorphous Sn₇₅In₁₄W₁₁ oxide", "family": "amorphous oxide semiconductors", "design": {"base": "Sn", "second": "In", "second_percent": 14, "third": "W", "third_percent": 11, "fourth": null, "fourth_percent": 0}, "nominal_atomic_percent": {"In": 4.61, "O": 67.11, "Sn": 24.67, "W": 3.62}, "method": "One cell of this glass, which learned potentials quenched from the melt and DFT then relaxed. One cell's values scatter about the glass's. Springs kept the hot anions from pairing. So fast a quench leaves more disorder than a real glass has, and the composition may really crystallise or unmix. VASP then calculated the cells in r²SCAN+rVV10 at one k-point, without spin. A cell counts as relaxed if no force is over 0.15 eV/Å. A learned potential proposes how the ions follow a strain or a field, and directions in which it slides are pinned. That can leave one cell's modulus a fifth too high. The moduli are Voigt's averages, an upper bound. Neighbours are counted within 1.32 times the cation's usual distance to its three nearest anions, and their means are over the cations. The mean bond length averages each kind of bond's median. The formation energy is from the elements' crystals and molecules, whose runs had their own cutoff and k-meshes, with no correction. The electrons' responses are plain r²SCAN's. ε∞ is from our DFT code, by perturbation theory on a 3×3×3 mesh, with the cells as VASP had relaxed them. The ions' part of κ is VASP's, with Born charges from a finite field at one k-point. The spectrum is VASP's, of independent electrons on a 3×3×3 mesh, with the empty bands raised by HSE06's shift. Tauc's line is fitted where α is 30,000 to 200,000 per cm, and no gap is given where it ends well below the cells' lowest transitions. The index is at 633 nm, from our DFT code's ε∞, with that spectrum's dispersion.", "check_against_measurements": {"summary": "Against measurements on dense films and bulk glasses of oxides and oxynitrides, this method's mean error, and its root-mean-square error in a change, were: density 1% low and 5% (45 cases); Young's modulus 18% low and 21% (29 cases); index 1% high and 3% (34 cases); dielectric constant κ 3% low and 37% (76 cases); Tauc gap 13% low and 23% (31 cases, and 1 with no value). Over amorphous materials of all sorts, they were 1% high and 2% for 50 bond lengths, and 1% high and 13% for 53 coordination numbers. No formation energy or thermal conductivity was compared. Those cases had ε∞ from VASP's finite field at one k-point, so the index and κ with our DFT code's ε∞ haven't been compared with measurements.", "properties": {"density": {"bar": "met", "least_change_taken_as_resolved": "12%"}, "Young's modulus": {"bar": "missed, with an error in a change of 21% (23% among films), against a bar of 11% and 64% for predicting no change", "least_change_taken_as_resolved": "26%"}, "refractive index": {"bar": "missed, with an error in a change of 4.1% among films, against a bar of 3.5% and 19% for predicting no change", "least_change_taken_as_resolved": "7%"}, "dielectric constant κ": {"bar": "missed, with an error in a change of 37% (45% among films), against a bar of 15% and 90% for predicting no change", "least_change_taken_as_resolved": "57%"}, "mean bond length": {"bar": "missed, with an error in a change of 2.7% among films, against a bar of 2% and 22% for predicting no change", "least_change_taken_as_resolved": "4%"}, "mean coordination number": {"bar": "missed, with an error in a change of 13% (15% among films), against a bar of 10% and 69% for predicting no change", "least_change_taken_as_resolved": "17%"}}}, "atoms_in_the_cell": {"In": 6, "O": 68, "Sn": 25, "W": 3}, "density_g_per_cm3": 6.786, "youngs_modulus_gpa": 115.496, "mean_coordination": 5.971, "mean_bond_length_angstrom": 2.068, "formation_energy_ev_per_atom": -1.799, "static_dielectric_constant": 17.976, "refractive_index": 2.169, "tauc_gap_ev": 2.648, "bulk_modulus_gpa": 109.524, "shear_modulus_gpa": 43.608, "electronic_dielectric_constant": 4.46, "hse06_gap_between_levels_at_gamma_ev": 2.422, "failures": [], "structure_from_the_learned_potential": {"cubic_cell_side_angstrom": 10.938, "positions_angstrom": {"In": [[8.835, 5.158, 0.428], [6.775, 2.25, 2.819], [10.046, 5.741, 7.857], [1.568, 0.089, 3.995], [4.573, 2.432, 8.488], [8.281, 8.436, 6.429]], "O": [[2.449, 3.818, 2.086], [4.888, 7.714, 4.567], [10.239, 4.12, 1.94], [8.119, 5.261, 3.096], [6.439, 9.083, 10.84], [2.918, 0.274, 8.637], [10.772, 8.702, 3.455], [9.696, 6.933, 1.115], [8.537, 4.408, 5.494], [4.856, 0.976, 7.038], [10.412, 6.096, 3.796], [10.166, 7.351, 6.631], [10.59, 1.537, 6.056], [7.199, 7.77, 8.756], [0.296, 9.455, 8.175], [10.689, 0.604, 3.118], [0.228, 3.919, 7.844], [2.735, 1.328, 2.759], [7.394, 0.096, 3.864], [4.329, 7.932, 1.754], [5.446, 2.015, 4.473], [2.858, 4.08, 5.151], [8.92, 9.643, 1.921], [5.964, 3.943, 7.308], [8.234, 4.871, 8.21], [2.484, 1.497, 5.394], [1.464, 7.098, 1.687], [2.14, 5.823, 10.672], [8.927, 1.911, 8.324], [5.235, 10.188, 2.662], [9.674, 1.047, 10.889], [9.443, 10.154, 5.752], [4.226, 4.333, 9.51], [2.25, 8.45, 10.022], [1.813, 6.417, 8.158], [7.72, 1.516, 6.028], [6.367, 2.839, 9.621], [4.893, 5.497, 1.197], [0.187, 3.664, 4.624], [2.454, 9.119, 3.393], [6.603, 9.775, 6.772], [8.034, 7.646, 4.48], [1.396, 0.464, 0.512], [7.047, 7.838, 2.077], [2.962, 6.267, 3.466], [5.363, 5.032, 4.492], [1.381, 10.091, 5.804], [6.974, 5.673, 10.514], [10.41, 6.026, 9.843], [8.76, 2.562, 3.57], [1.388, 3.177, 10.352], [4.9, 9.277, 8.684], [8.623, 9.702, 8.267], [4.391, 6.282, 7.236], [7.078, 0.873, 1.228], [2.937, 8.756, 7.138], [4.916, 6.792, 9.701], [2.657, 3.164, 7.707], [1.837, 6.938, 5.506], [6.919, 0.267, 9.478], [7.283, 3.419, 1.075], [9.164, 3.465, 10.323], [0.03, 9.311, 10.895], [0.409, 0.933, 8.685], [4.107, 2.085, 10.753], [7.024, 6.667, 6.577], [4.291, 10.285, 4.992], [4.916, 3.008, 2.184]], "Sn": [[9.097, 7.72, 2.819], [7.822, 1.847, 10.538], [3.195, 10.758, 6.705], [2.478, 2.154, 0.898], [2.257, 4.618, 9.058], [9.896, 0.116, 7.53], [1.011, 8.285, 6.745], [9.187, 0.858, 4.598], [7.136, 5.81, 4.802], [3.523, 7.626, 8.624], [3.788, 5.939, 5.342], [6.972, 9.912, 1.691], [5.922, 7.166, 0.486], [10.457, 10.737, 1.271], [6.056, 0.358, 5.499], [10.628, 2.579, 9.456], [1.28, 2.94, 6.208], [6.299, 5.819, 8.312], [5.398, 3.737, 0.27], [1.156, 7.262, 3.653], [1.464, 10.305, 9.636], [3.711, 2.817, 3.807], [7.833, 3.233, 7.082], [0.569, 7.324, 10.851], [2.951, 5.692, 1.556]], "W": [[6.669, 9.546, 8.793], [4.245, 8.832, 3.343], [9.745, 4.291, 3.612]]}}, "structure_relaxed_by_dft": {"cubic_cell_side_angstrom": 10.903, "positions_angstrom": {"In": [[8.807, 5.084, 0.498], [6.817, 2.2, 2.767], [9.989, 5.699, 7.892], [1.663, 0.153, 4.021], [4.54, 2.367, 8.468], [8.176, 8.313, 6.433]], "O": [[2.599, 4.012, 2.088], [4.943, 7.677, 4.576], [10.225, 4.049, 1.944], [8.041, 5.158, 3.027], [6.562, 9.029, 10.768], [2.935, 0.291, 8.628], [10.674, 8.671, 3.462], [9.596, 6.923, 1.096], [8.445, 4.325, 5.411], [4.851, 0.924, 7.008], [10.343, 6.033, 3.792], [10.08, 7.316, 6.674], [10.535, 1.492, 6.054], [7.148, 7.7, 8.599], [0.333, 9.427, 8.205], [10.704, 0.572, 3.157], [0.195, 3.882, 7.781], [2.714, 1.554, 2.852], [7.336, 0.035, 3.795], [4.24, 7.837, 1.639], [5.458, 2.03, 4.434], [2.775, 4.108, 5.125], [8.885, 9.634, 1.905], [5.903, 3.861, 7.21], [8.156, 4.845, 8.105], [2.46, 1.445, 5.544], [1.374, 7.014, 1.707], [2.268, 5.92, 10.62], [8.886, 1.862, 8.304], [5.135, 10.05, 2.572], [9.684, 1.104, 10.9], [9.371, 10.046, 5.758], [4.327, 4.376, 9.432], [2.267, 8.49, 10.056], [1.747, 6.478, 8.177], [7.684, 1.449, 5.981], [6.366, 2.819, 9.543], [5.014, 5.478, 1.237], [0.161, 3.609, 4.645], [2.406, 9.103, 3.372], [6.565, 9.711, 6.724], [7.993, 7.526, 4.472], [1.425, 0.546, 0.569], [6.964, 7.833, 2.118], [3.043, 6.512, 3.484], [5.196, 4.938, 4.404], [1.34, 9.998, 5.778], [6.985, 5.635, 10.433], [10.429, 5.962, 9.857], [8.765, 2.469, 3.54], [1.403, 3.272, 10.351], [4.874, 9.271, 8.697], [8.606, 9.653, 8.292], [4.274, 6.204, 7.282], [7.028, 0.86, 1.14], [2.952, 8.686, 7.084], [4.902, 6.799, 9.699], [2.661, 3.208, 7.713], [1.729, 6.829, 5.518], [6.878, 0.287, 9.394], [7.345, 3.388, 1.025], [9.145, 3.51, 10.185], [0.053, 9.315, 0.008], [0.431, 0.945, 8.671], [4.063, 2.15, 10.692], [6.824, 6.555, 6.472], [4.233, 10.22, 4.923], [4.993, 2.965, 2.096]], "Sn": [[9.019, 7.707, 2.803], [7.842, 1.841, 10.432], [3.168, 10.692, 6.697], [2.49, 2.273, 0.954], [2.339, 4.679, 9.046], [9.88, 0.078, 7.514], [0.987, 8.221, 6.771], [9.165, 0.774, 4.594], [7.035, 5.709, 4.715], [3.51, 7.667, 8.66], [3.711, 5.953, 5.382], [6.936, 9.898, 1.698], [5.98, 7.143, 0.454], [10.442, 10.734, 1.309], [6.0, 0.331, 5.442], [10.643, 2.603, 9.428], [1.272, 2.91, 6.221], [6.213, 5.731, 8.266], [5.453, 3.755, 0.231], [1.089, 7.248, 3.664], [1.485, 10.336, 9.668], [3.861, 3.072, 3.748], [7.777, 3.165, 7.042], [0.564, 7.325, 10.82], [3.088, 5.897, 1.541]], "W": [[6.66, 9.514, 8.749], [4.183, 8.703, 3.321], [9.704, 4.237, 3.62]]}}, "run_times": ["r²SCAN response to a field in our DFT code, 4 runs (101 to 102 atoms): 33 to 36 s each on one H100."]}